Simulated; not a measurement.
{"material": "SrNi2Ge2", "space_group": "I4/mmm (139)", "method": "Plane-wave PAW DFT in our DFT code, on a perfect, fully ordered crystal, which may really be disordered, or stable only at another pressure or temperature. The main method, r²SCAN, relaxed it at 0 K within its space group, and searched its primitive cell for a lower electronic or magnetic state. Its Fermi surface is in r²SCAN, PBEsol, LAK (the meta-GGA of Lebeda, Aschebrock and Kümmel), HSE06 and r²SCAN with spin–orbit coupling, all from that structure and any moments, with no further search. Spin–orbit coupling is left out unless it's named. The interpolated bands were cut into sheets at a row of energies, for a thermal mean at 295 K, and Chambers's formula was summed over the electrons' semiclassical orbits on them, without magnetic breakdown. Except in any section on phonons, the scattering isn't calculated. Every state is assumed to have either the same mean free path λ or the same relaxation time, whose size then cancels from the weak-field Hall coefficient. In r²SCAN, LAK and r²SCAN with spin–orbit coupling the sheets are the program's coarser ones, since the run with the usual ones failed. The Hall tensors for assumed scattering in r²SCAN, LAK and r²SCAN with spin–orbit coupling, at 295 K, and any bands' parts of them, come instead from further runs, in which our own code summed the weak-field limit of Chambers's formula over the sheets' triangles, with no orbits. Those sheets were cut at the usual accuracy, though in LAK without the program's optional refinement.", "definitions": "The Hall tensor R is that of E = (R B) × J, and is negative for electrons. Its mean is a third of its trace. The Hall density is 1/|eR|, from that mean, and counts the carriers only for a single round pocket. ρλ is the resistivity times an equal path, and its mean is that of the mean conductivity. The Hall mobility is the size of the mean R over the mean resistivity, so in an anisotropic metal it mixes directions. It's left out where the anisotropy is extreme, or puts it above the mobility for every choice of axes. The ballistic conductance is per area of the named plane. x lies along a, y in the plane of a and b, and z at right angles to both.", "tests": "Our tests, as shares of a Hall tensor's largest component (or of 0.5e-10 m³/C, if that is more), for assumed scattering: in the main method, finer meshes and sheets moved about 4,000 metals' tensors at 0 K by a median 0.3%, about one in 100 by over 10%, and the worst by 56%. Our own sum over the triangles stands in for the orbits where the usual sheets failed, where ρλ differs over tenfold between directions, or where the tensors at 0 and 295 K lie very far apart. In PBEsol, VASP with BoltzTraP2 repeated 131 cells of up to 8 atoms within a median 2.5% for equal paths and 5% for equal times, though a tenth were over about 20% off, and the worst 73%. The finer settings moved the mean transverse magnetoresistance at 100 T nm by a median 0.3% of itself and up to 20%, where it's over 0.001%. HSE06's k-mesh is twice as coarse as the others', and neither it nor the phonons' meshes were tested.", "lab_check": "Our Hall coefficients missed their lab check, which was fixed beforehand for equal paths. In 15 nonmagnetic compounds at room temperature, two of them silicides and none an aluminide, the main method's differed from the measured ones by a median 59%, with one sign wrong, and 5 of 14 elements' signs were wrong too. For equal times the compounds' differed by 57%, with no sign wrong. With the phonons' own scattering they differed by 39%, with no sign wrong, in the 14 that gave a value. Most of the measurements are of films or were read off figures, and three doubtful ones were left out. Other studies of three of our worst misses, which we looked for only afterwards, differ from those used by up to tenfold and lie nearer to ours, so these figures may overstate our errors up to twofold.", "series": ["Crystals in I4/mmm with 2 Ge, 2 Ni and 1 X in the primitive cell: Hall coefficients", "Crystals in I4/mmm with 2 Ge, 1 Sr and 2 X in the primitive cell: Hall coefficients", "Crystals in I4/mmm with 2 Ni, 1 Sr and 2 X in the primitive cell: Hall coefficients"], "doubts": ["Some of these results are doubtful; see the notes after them."], "with_the_phonons'_scattering": "Its phonons weren't calculated, so its stability is unchecked too.", "Hall_coefficient_at_295_K_for_assumed_scattering_1e-10_m3_C": {"r²SCAN": {"equal_mean_free_paths": {"field along a": 0.113, "field along c": 0.502, "mean": 0.243}, "equal_relaxation_times": {"field along a": 1.81, "field along c": 0.303, "mean": 1.31}}, "PBEsol": {"equal_mean_free_paths": {"field along a": 0.09, "field along c": 0.622, "mean": 0.267}, "equal_relaxation_times": {"field along a": 1.61, "field along c": 0.372, "mean": 1.2}}, "LAK": {"equal_mean_free_paths": {"field along a": 0.102, "field along c": 0.538, "mean": 0.248}, "equal_relaxation_times": {"field along a": 1.76, "field along c": 0.352, "mean": 1.29}}, "HSE06": {"equal_mean_free_paths": {"field along a": 0.102, "field along c": 0.54, "mean": 0.248}, "equal_relaxation_times": {"field along a": 1.77, "field along c": 0.336, "mean": 1.29}}, "r²SCAN with spin–orbit coupling": {"equal_mean_free_paths": {"field along a": 0.199, "field along c": 0.437, "mean": 0.278}, "equal_relaxation_times": {"field along a": 1.82, "field along c": 0.253, "mean": 1.3}}}, "its_mean_for_equal_paths": {"sign": "All 5 methods with a value have it positive, though they share that assumption.", "range_across_methods_1e-10_m3_C": 0.035, "as_percent_of_their_mean_size": 14.0}, "from_that_mean": {"r²SCAN": {"sign": "as of holes", "Hall_density_1e22_per_cm3": 25.7, "Hall_density_per_atom": 4.58, "Hall_mobility_for_each_nm_of_path_cm2_V_s": 0.231}, "PBEsol": {"sign": "as of holes", "Hall_density_1e22_per_cm3": 23.4, "Hall_density_per_atom": 4.17, "Hall_mobility_for_each_nm_of_path_cm2_V_s": 0.261}, "LAK": {"sign": "as of holes", "Hall_density_1e22_per_cm3": 25.2, "Hall_density_per_atom": 4.49, "Hall_mobility_for_each_nm_of_path_cm2_V_s": 0.237}, "HSE06": {"sign": "as of holes", "Hall_density_1e22_per_cm3": 25.2, "Hall_density_per_atom": 4.49, "Hall_mobility_for_each_nm_of_path_cm2_V_s": 0.235}, "r²SCAN with spin–orbit coupling": {"sign": "as of holes", "Hall_density_1e22_per_cm3": 22.4, "Hall_density_per_atom": 4.0, "Hall_mobility_for_each_nm_of_path_cm2_V_s": 0.262}}, "by_band_in_r²SCAN_for_equal_paths": {"about": "The bands near the Fermi level, upwards in energy, but for those with next to no part. Two that a screw axis sticks together on a face of the zone count as one.", "bands": [{"percent_of_the_conductivity": 6.9, "part_of_the_mean_Hall_coefficient_1e-10_m3_C": 0.911}, {"percent_of_the_conductivity": 49.4, "part_of_the_mean_Hall_coefficient_1e-10_m3_C": 0.288}, {"percent_of_the_conductivity": 25.8, "part_of_the_mean_Hall_coefficient_1e-10_m3_C": -0.609}, {"percent_of_the_conductivity": 17.9, "part_of_the_mean_Hall_coefficient_1e-10_m3_C": -0.348}]}, "magnetoresistance": {"about": "The rise of the resistivity in a field, in % and to no finer than 0.001, for equal paths. It depends only on the field times the path. A mean is over fields and currents along x, y and z. These values have no lab check.", "transverse_mean": {"r²SCAN": {"100 T nm": 1.3, "1000 T nm": 32.0}, "PBEsol": {"100 T nm": 1.4, "1000 T nm": 34.0}, "LAK": {"100 T nm": 1.3, "1000 T nm": 33.0}, "HSE06": {"100 T nm": 1.4, "1000 T nm": 33.0}, "r²SCAN with spin–orbit coupling": {"100 T nm": 1.2, "1000 T nm": 32.0}}, "longitudinal_mean": {"r²SCAN": {"100 T nm": 0.78, "1000 T nm": 14.0}, "PBEsol": {"100 T nm": 0.83, "1000 T nm": 15.0}, "LAK": {"100 T nm": 0.78, "1000 T nm": 14.0}, "HSE06": {"100 T nm": 0.8, "1000 T nm": 14.0}, "r²SCAN with spin–orbit coupling": {"100 T nm": 0.65, "1000 T nm": 14.0}}, "in_r²SCAN_at_100_T_nm": {"field along x": {"current along x": 0.67, "current along y": 0.78, "current along z": 2.1}, "field along y": {"current along x": 0.78, "current along y": 0.67, "current along z": 2.1}, "field along z": {"current along x": 1.1, "current along y": 1.1, "current along z": 0.99}}}, "Fermi_surface": {"r²SCAN": {"rho_lambda_1e-16_ohm_m2": {"along a": 9.17, "along c": 15.0, "mean": 10.5}, "mean_speed_1e5_m_s": 5.74, "ballistic_conductance_1e15_S_m2": {"(001)": 0.515, "(100)": 0.774, "(110)": 0.74, "(101)": 0.773, "(111)": 0.744}}, "PBEsol": {"rho_lambda_1e-16_ohm_m2": {"along a": 9.14, "along c": 13.5, "mean": 10.2}, "mean_speed_1e5_m_s": 5.48, "ballistic_conductance_1e15_S_m2": {"(001)": 0.554, "(100)": 0.781, "(110)": 0.749, "(101)": 0.787, "(111)": 0.756}}, "LAK": {"rho_lambda_1e-16_ohm_m2": {"along a": 9.15, "along c": 14.6, "mean": 10.4}, "mean_speed_1e5_m_s": 5.72, "ballistic_conductance_1e15_S_m2": {"(001)": 0.523, "(100)": 0.776, "(110)": 0.744, "(101)": 0.777, "(111)": 0.748}}, "HSE06": {"rho_lambda_1e-16_ohm_m2": {"along a": 9.3, "along c": 14.3, "mean": 10.5}, "mean_speed_1e5_m_s": 7.37, "ballistic_conductance_1e15_S_m2": {"(001)": 0.539, "(100)": 0.77, "(110)": 0.731, "(101)": 0.772, "(111)": 0.734}}, "r²SCAN with spin–orbit coupling": {"rho_lambda_1e-16_ohm_m2": {"along a": 9.23, "along c": 15.1, "mean": 10.6}, "mean_speed_1e5_m_s": 5.69, "ballistic_conductance_1e15_S_m2": {"(001)": 0.509, "(100)": 0.769, "(110)": 0.735, "(101)": 0.768, "(111)": 0.739}}}, "at_0_K": {"Hall_coefficient_1e-10_m3_C": {"r²SCAN": {"equal_mean_free_paths": {"field along a": 0.005, "field along c": 0.53, "mean": 0.18}, "equal_relaxation_times": {"field along a": 1.81, "field along c": 0.304, "mean": 1.31}}}, "largest_change_of_a_component_with_finer_meshes_and_sheets_in_r²SCAN": {"equal_mean_free_paths": {"1e-10_m3_C": 0.001, "percent_of_the_largest_component": 0.2}, "equal_relaxation_times": {"1e-10_m3_C": 0.002, "percent_of_the_largest_component": 0.1}}}, "copper_calculated_likewise": {"Hall_coefficient_at_295_K_1e-10_m3_C": {"with_the_phonons'_scattering": {"r²SCAN": -0.399, "PBEsol": -0.389, "RPBE": -0.477}, "equal_mean_free_paths": {"r²SCAN": -0.357, "PBEsol": -0.358, "LAK": -0.35, "HSE06": -0.375}, "equal_relaxation_times": {"r²SCAN": -0.452, "PBEsol": -0.453, "LAK": -0.444, "HSE06": -0.472}}, "transverse_magnetoresistance_at_100_T_nm_percent": {"r²SCAN": 0.027, "PBEsol": 0.027, "LAK": 0.027, "HSE06": 0.028}}, "structure_in_r²SCAN": {"conventional_cell": {"lengths_A": [4.1468, 4.1468, 10.37], "angles_deg": [90.0, 90.0, 90.0]}, "primitive_vectors_A": [[-2.0734, 2.0734, 5.185], [2.0734, -2.0734, 5.185], [2.0734, 2.0734, -5.185]], "fractional_sites": [["Sr", 0.0, 0.0, 0.0], ["Ni", 0.75, 0.25, 0.5], ["Ni", 0.25, 0.75, 0.5], ["Ge", 0.3572, 0.3572, 0.0], ["Ge", 0.6428, 0.6428, 0.0]]}, "notes_on_the_results": {"doubts": ["In HSE06 the program warned of a possible lower state, with a gap or unpaired spins, though true metals can get that warning too. None was searched for.", "In r²SCAN its bands' parts of the mean Hall coefficient for equal paths nearly cancel, so unequal scattering could change even its sign."]}, "run_times": ["r²SCAN relaxation of the crystal, with a search for lower electronic states, in our DFT code (5 atoms): 399 s on 32 vCPUs (Intel Xeon).", "r²SCAN Fermi sheets at 295 K, with their orbits in a magnetic field, in our DFT code, in which at least one calculation stopped for want of memory: 68 s on 16 vCPUs (Intel Xeon).", "r²SCAN Fermi sheets at 295 K, with their orbits in a magnetic field, in our DFT code (5 atoms): 56 s on 16 vCPUs (Intel Xeon).", "r²SCAN Fermi sheets at 0 K, with their orbits in a magnetic field, in our DFT code, 2 runs (5 atoms): 68 to 69 s each on 16 vCPUs (AMD EPYC, Intel Xeon).", "PBEsol Fermi sheets at 295 K, with their orbits in a magnetic field, in our DFT code (5 atoms): 217 s on 16 vCPUs (Intel Xeon).", "LAK Fermi sheets at 295 K, with their orbits in a magnetic field, in our DFT code, in which at least one calculation stopped for want of memory: 87 s on 16 vCPUs (Intel Xeon).", "LAK Fermi sheets at 295 K, with their orbits in a magnetic field, in our DFT code (5 atoms): 35 s on 16 vCPUs (AMD EPYC).", "HSE06 Fermi sheets at 295 K, with their orbits in a magnetic field, in our DFT code (5 atoms): 232 s on 16 vCPUs (Intel Xeon).", "r²SCAN with spin–orbit coupling Fermi sheets at 295 K, with their orbits in a magnetic field, in our DFT code, in which at least one calculation stopped for want of memory: 105 s on 16 vCPUs (Intel Xeon).", "r²SCAN with spin–orbit coupling Fermi sheets at 295 K, with their orbits in a magnetic field, in our DFT code (5 atoms): 90 s on 16 vCPUs (Intel Xeon).", "r²SCAN Fermi sheets at 295 K, for the sum over their triangles, in our DFT code (5 atoms): 171 s on 16 vCPUs (Intel Xeon 6975P-C).", "LAK Fermi sheets at 295 K, for the sum over their triangles, in our DFT code (5 atoms): 77 s on 16 vCPUs (Intel Xeon).", "r²SCAN with spin–orbit coupling Fermi sheets at 295 K, for the sum over their triangles, in our DFT code, 2 runs (5 atoms): 79 to 319 s each on 16 vCPUs (AMD EPYC, Intel Xeon)."]}